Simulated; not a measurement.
{"formula": "Rb2Sn(PO4)2", "space_group": "P-3", "property": "effective masses", "method": {"name": "r²SCAN without spin–orbit coupling or phonons, as the bare bands' conductivity masses, averaged over each edge's carriers at 300 K", "program": "The DFT code and BoltzTraP2 26.3.1", "known_error": "We have no test on bands as narrow as its holes', whose masses depend strongly on the functional, and whose real carriers often hop as small polarons, while in our tests the electrons' masses of 12 semiconductors were 8% off HSE06's."}, "notes": ["A carrier's mass is the harmonic mean over directions.", "The distance to the next band is the least at one k-point, among the states within 0.1 eV of the edge.", "Values are capped at 50 mₑ. A heavier mass is only rough, and the interpolation's noise can make it far too light.", "The remaining notes are on the crystal's structure and ground state.", "The gap in r²SCAN is typically 20 to 30% too narrow, by our tests."], "structure": {"cell": {"a": 5.064, "c": 9.452}, "sites": [["Rb", "2d", "1/3", "2/3", 0.3574], ["Sn", "1a", 0, 0, 0], ["P", "2d", "1/3", "2/3", 0.82], ["O", "2d", "1/3", "2/3", 0.6594], ["O", "6g", 0.0715, 0.3566, 0.8733]], "relaxed_in": "r²SCAN", "starting_structure": "a calculated one from the Open Quantum Materials Database"}, "values": {"electron_mass_mₑ": 0.61, "electron_masses_by_direction_mₑ": {"in the ab plane": 0.6, "along c": 0.64}, "electron_density_of_states_mass_mₑ": 0.6, "effective_density_of_conduction_states_at_300_K_per_cm3": 1.2e+19, "conduction_bottom_at": "Γ", "distance_to_the_next_conduction_band_eV": 1.4, "hole_mass_mₑ": 15, "hole_masses_by_direction_mₑ": {"in the ab plane": 10, "along c": "over 50"}, "hole_density_of_states_mass_mₑ": 19, "effective_density_of_valence_states_at_300_K_per_cm3": 2.1e+21, "valence_top_at": "A", "distance_to_the_next_valence_band_eV": 0.0}, "ground_state": {"method": "r²SCAN", "program": "dft", "energy_above_hull_meV_per_atom": 0, "magnetic_order": "none"}, "notes_on_the_results": {"notes": ["The valence band comes within 0.02 eV of its top at Γ too.", "Holes, whose edge lies at A: 10.1 mₑ in the ab plane and 370 along c, with a harmonic mean of 15.0. Their band comes within 0.02 eV of that edge at Γ, where the gap counts as direct. Their density-of-states mass, with all bands and valleys, is 19.1 mₑ. Two bands meet at the edge, to within 5 meV."]}, "run_times": {"this_property": ["r²SCAN single point with band energies, 2 runs (13 atoms, 48 k-points): 9 s (bands at 52 k-points) and 16 s (bands at 72 k-points) on 4 vCPUs.", "r²SCAN single point with band energies, 3 runs (13 atoms, 48 k-points): from 6 s (bands at 154 k-points) to 10 s (bands at 320 k-points) on 16 vCPUs (AMD EPYC), summing to 22 s.", "BoltzTraP2, band interpolation and Boltzmann transport (13 atoms, 5 bands, 250 irreducible k-points): 5 s on 4 vCPUs (AMD EPYC).", "Together these used 7.9 vCPU-minutes."]}}